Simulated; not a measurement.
{"step": "CH2CHCH2* → CH2CHCH* + H*", "face": "Ni₂Al₃(10-11)", "about": "Part of a network of reactions for the thermal atomic layer deposition of Ni2Al3 on itself. The slab was cut from the crystal at rev-vdW-DF2's lattice (a = 4.023, c = 4.895 Å), and is 8.5 Å thick, with its lowest 56% of atoms held and Al outermost. In rev-vdW-DF2 it had the lowest surface energy of 27 endings of 9 low-index faces that aren't polar, each in its smallest cell, at chemical potentials midway between those of the film's equilibria with its two neighbouring solids. In rev-vdW-DF2's tests of this slab with Cl, CO and an adatom, a finer k-mesh than the energies' moved an energy of adsorption by up to 0.01 eV (0.9%), a wider cell (where the site was the same) by 0.01 eV (0.9%), and more held layers by 0.04 eV (2.9%), where the percentages are of those energies' mean size.", "method": "Plane-wave PAW DFT in our DFT code. rev-vdW-DF2 made the structures and vibrations, from starts that learned potentials proposed, and r²SCAN+rVV10, optB88-vdW and RPBE are single points on those structures. optB88-vdW is close kin to rev-vdW-DF2, so their agreement shows little, and RPBE has no dispersion, so it binds large fragments too weakly. A star marks what is adsorbed. Each fragment is alone in its cell on a clean face, where a film that grows is crowded and rough. Energies are electronic, with no zero-point energy unless they say so. The slab is Al60Ni30, with its lowest 50 atoms held, in a cell of 1.21 nm² by 25 Å, with a dipole correction. Its k-mesh is 2×2 shifted for structures and 3×3 for energies, which are extrapolated from a Gaussian smearing of 0.2 eV. Each energy had a search for lower electronic states. rev-vdW-DF2's also tested for a magnet, and the other methods have spin only where it found one. Wavenumbers are with the slab held still, so by the reduced mass the stretch of a bond to one of its atoms is too low, by up to about half where that atom is much the lighter. Reactants and products are each at their lowest found, and apart, from runs that aren't among those timed here. Atoms count as bonded within 1.22 times the sum of their covalent radii plus 0.1 Å, and hollows of different stacking aren't told apart.", "search": "The learned potential PET-MAD began 18 scans and 40 guesses with the bonds half made, and refined the lowest, which it also tried at 24 other places. Another learned potential climbed from 32 copies of the lowest tops. DFT tried 3 of the lowest paths, and a lower one may exist. Moves between sites and conformers are taken to be faster than the step. One calculator jumped between all these structures, which is the likely cause of any warning on its trajectory's energy.", "known_errors": ["Against 15 barriers of small molecules on Ru, Rh, Ir and NiAl, derived from measurements (three are those of functionals that match molecular beams, one of them RPBE), the mean absolute error was 0.41 eV (46% of the mean size) in rev-vdW-DF2, 0.50 (55%) in r²SCAN+rVV10, 0.35 (39%) in optB88-vdW and 0.16 (18%) in RPBE. On average rev-vdW-DF2 put the 7 from the gas 0.56 eV (77%) too low, the 5 splittings on the surface 0.29 eV (31%) too low and the 3 recombinations 0.28 eV (22%) too high. In rev-vdW-DF2, 29 differences between them of over 0.2 eV (0.87 on average) were 58% off, and 86% had the right sign. So rev-vdW-DF2 missed our pass mark (0.2 eV and 25%, with differences under 50% off and 85% right in sign). RPBE met it. Trends between faces are barely tested. No measured case had a halogen, a precursor or a large ligand, or was on Mo or a silicide.", "A random 162 steps were searched again on PET-MAD alone, about three times as hard and from another seed. In rev-vdW-DF2 its top was over 0.1 eV lower (about 14% of a typical barrier) in 24, and that much higher in 11. Only 10 of the lower ones were converged saddles that lead to the products, and those were at most 0.5 eV lower.", "As a test of the program alone, VASP made r²SCAN+rVV10 single points on the same structures for 1099 steps of smaller fragments without spin. Its barriers differed from our DFT code's by a mean 0.004 eV (0.6% of their mean size), and by at most 0.03."], "outcome": "The top is a saddle that was converged on DFT's forces, with a negative curvature along its mode. DFT relaxations from its two sides gave the structures before and after it. Those could stop at 0.05 eV/Å, so either may be a shelf and no true minimum.", "top_above_the_reactants_eV": {"rev-vdW-DF2": 1.32, "r²SCAN+rVV10": 1.4, "optB88-vdW": 1.33, "RPBE": 1.32, "range": "0.08 eV, 6% of their mean size (0.08 eV without RPBE)"}, "reaction_energy_eV": {"rev-vdW-DF2": 0.15, "r²SCAN+rVV10": 0.07, "optB88-vdW": 0.13, "RPBE": 0.14, "range": "0.08 eV, 65% of their mean size (0.08 eV without RPBE)", "signs": "agree"}, "rates": {"about": "By transition-state theory, at kT/h over the highest in free energy of the top and the two sides, with no tunnelling, diffusion or count of equivalent paths. Where two fragments meet, a constant is per site, and is to be multiplied by both coverages. The adsorbate's atoms vibrate harmonically on a rigid slab, with imaginary modes and those under 50 cm⁻¹ raised to that, which understates the entropy of what is loosely bound.", "°C": [200, 300, 400], "forward": {"rev-vdW-DF2_zero_point_change_to_the_top_eV": -0.17, "rev-vdW-DF2_prefactor_over_the_top_at_300_°C_per_s": "2.0e+13", "log10_rate_constant_per_s": {"rev-vdW-DF2": [1.0, 3.2, 4.8], "r²SCAN+rVV10": [0.2, 2.5, 4.2], "optB88-vdW": [1.0, 3.2, 4.8], "RPBE": [1.0, 3.2, 4.8], "range": [0.8, 0.7, 0.6], "range_without_RPBE": [0.8, 0.7, 0.6]}}, "backward": {"rev-vdW-DF2_zero_point_change_to_the_top_eV": -0.07, "rev-vdW-DF2_prefactor_over_the_top_at_300_°C_per_s": "1.2e+13", "log10_rate_constant_per_s": {"rev-vdW-DF2": [1.3, 3.4, 4.9], "r²SCAN+rVV10": [-0.3, 2.1, 3.7], "optB88-vdW": [1.0, 3.2, 4.7], "RPBE": [1.1, 3.3, 4.8], "range": [1.6, 1.3, 1.2], "range_without_RPBE": [1.6, 1.3, 1.2]}}}, "in_rev-vdW-DF2": {"apart": {"CH2CHCH2*": "C to 1 Al (×3)", "CH2CHCH*": "C to 2 Al; C to 1 Al (×2)", "H*": "H to 1 Al"}, "along_the_path": {"before": {"eV_against_the_top_on_the_structures_mesh": -1.17, "parting_C6–H7_Å": 1.1, "bonded": "C to 1 Al (×2)"}, "top": {"eV_against_the_top_on_the_structures_mesh": 0.0, "parting_C6–H7_Å": 1.6, "bonded": "C to 1 Al (×2); H to 1 Al"}, "after": {"eV_against_the_top_on_the_structures_mesh": -0.7, "parting_C6–H7_Å": 3.16, "bonded": "C to 1 Al (×2); H to 1 Al"}}, "at_the_top": {"bonds_to_the_slab_Å": {"C1–Al(s)": [2.04], "C6–Al(s)": [2.01], "H7–Al(s)": [1.8]}, "own_bonds_Å": {"C1–H2": 1.12, "C1–H3": 1.1, "C1–C4": 1.47, "C4–H5": 1.1, "C4–C6": 1.38, "C6–H8": 1.1}, "bader_charge_e": -1.71, "bader_charges_e": {"C1": -0.61, "H2": -0.01, "H3": -0.01, "C4": -0.03, "H5": 0.01, "C6": -0.64, "H7": -0.41, "H8": 0.0}, "work_function_eV": {"clean": 3.87, "with_it": 4.05}, "largest_move_of_a_slab_atom_Å": 0.33, "wavenumbers_cm-1": "1031i 100 140 155 318 396 439 487 592 699 760 905 957 1005 1054 1093 1169 1275 1362 1454 2741 2955 2972 2996", "structure_Å": "C1 0.00 0.00 2.24; H2 -0.09 1.12 2.26; H3 0.90 -0.24 2.82; C4 -1.23 -0.57 2.82; H5 -1.17 -0.91 3.87; C6 -2.44 -0.59 2.17; H7 -2.86 0.89 1.74; H8 -3.31 -0.90 2.77; Al(s) 0.27 -0.20 0.22; Al(s) -2.54 -0.97 0.20; Al(s) -3.16 1.85 0.24"}}, "run_times": ["a search for a fragment's poses with the learned potential PET-MAD (98 atoms): 461 s on 16 vCPUs (Intel Xeon).", "a search for a step's saddles with the learned potential PET-MAD (98 atoms): 1,199 s on 16 vCPUs (AMD EPYC).", "rev-vdW-DF2 search for a saddle and its ends in our DFT code, with the learned potential PET-MAD choosing the steps (98 atoms): 2,447 s on 16 vCPUs (Intel Xeon).", "rev-vdW-DF2 relaxation of a slab in our DFT code (90 atoms): 31 s on 16 vCPUs (AMD EPYC).", "rev-vdW-DF2 single point on a slab in our DFT code, with a search for lower electronic states, 3 runs (90 to 98 atoms): 43 to 650 s each on 16 vCPUs (AMD EPYC, Intel Xeon).", "r²SCAN+rVV10 single point on a slab in our DFT code, with a search for lower electronic states, 2 runs (90 to 98 atoms): 135 to 186 s each on 16 vCPUs (AMD EPYC).", "optB88-vdW single point on a slab in our DFT code, with a search for lower electronic states, 2 runs (90 to 98 atoms): 32 to 98 s each on 16 vCPUs (AMD EPYC, Intel Xeon).", "RPBE single point on a slab in our DFT code, with a search for lower electronic states, 2 runs (90 to 98 atoms): 42 to 49 s each on 16 vCPUs (AMD EPYC, Intel Xeon).", "searches for saddles and their ends with a learned potential, and not DFT (98 atoms): 18 s on one shared H100.", "rev-vdW-DF2 force constants of an adsorbate by finite differences in our DFT code, 2 runs (98 atoms): 389 to 910 s each on 16 vCPUs (AMD EPYC, Intel Xeon)."]}